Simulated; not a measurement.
{"formula": "YSnF7", "space_group": "P2_1/c", "property": "point defect", "of": {"defect": "Y on Sn's site"}, "method": {"name": "HSE06 supercell at one k-point, with the atoms held where r²SCAN left them after a search in PBEsol, and corrected for its size", "program": "VASP 6.6.1, with our DFT code for the band gap and the permittivities, and pydefect 0.10.1 for the correction", "known_error": "This sort of defect wasn't checked systematically, but donors' levels deeper than 0.1 eV were 0.3 eV from measured ones on average, and anion vacancies' 0.5 eV; it binds localised holes less deeply than our study in r²SCAN, by up to 2 eV in the widest gaps."}, "notes": ["Charges from +1 to −1 were calculated, in a supercell of 72 atoms whose images lie 10.5 Å apart. There, at one mean-value k-point, away from Γ, VASP relaxed nine defect structures with PBEsol, and then, with r²SCAN, the best at each charge that the defect held. A relaxation stops, often at its first step in the second functional, once it is predicted to gain under 4 meV more in the first or 8 meV in the second, and that gain is counted. One that runs out of steps may have up to 50 meV left. The size correction (after Kumagai and Oba) uses a static permittivity of 5.8 to 6.6 by axis.", "Only the nearest neighbours are listed, so longer bonds may be left out.", "The remaining notes are on the crystal's structure and ground state.", "The gap of a halide in r²SCAN is typically 25 to 35% too narrow, by our tests."], "caution": "Some of these results are doubtful; see the notes after them.", "structure": {"cell": {"a": 8.868, "b": 5.563, "c": 11.966, "beta": 117.62}, "sites": [["Y", "4e", 0.1866, 0.2416, 0.2654], ["Sn", "4e", 0.2719, 0.7433, 0.0431], ["F", "4e", 0.0226, 0.7415, 0.9462], ["F", "4e", 0.0327, 0.5864, 0.7332], ["F", "4e", 0.2558, 0.5448, 0.1741], ["F", "4e", 0.2723, 0.0252, 0.1426], ["F", "4e", 0.2782, 0.055, 0.4553], ["F", "4e", 0.2908, 0.5492, 0.4171], ["F", "4e", 0.479, 0.2268, 0.3605]], "relaxed_in": "r²SCAN", "starting_structure": "a calculated one from the Materials Project"}, "values": {"host_band_gap_eV": 7.67, "stable_charges": [0, -1], "further_charges_may_be_stable": true, "transition_levels": [{"charges": "0/-1", "above_valence_band_eV": 1.6, "below_conduction_band_eV": 6.07}]}, "ground_state": {"method": "r²SCAN", "program": "our DFT code", "energy_above_hull_meV_per_atom": 0, "magnetic_order": "none"}, "notes_on_the_results": {"notes": ["VASP then ran HSE06 on two of the defect's structures and on the perfect cell, with the atoms held. Those are the states that were stable in r²SCAN or might become so, and the hybrid hasn't tested any other charge. The valence-band top is the perfect cell's highest level, moved by r²SCAN's step from its k-point to the true top, and the gap of 7.7 eV is HSE06's by our DFT code. These values leave out spin–orbit coupling, which hardly changes the ground state's gap.", "As the Fermi level rises through the gap, the defect's charge goes from 0 to −1. (0/−1) lies 1.60 eV above the valence-band top and 6.07 eV below the conduction-band bottom. No positive state was found to be stable in the gap (but no starting structure put a second hole into the first one's distortion).", "Counting from the valence-band top, the study from r²SCAN's energies, in the same gap, has (0/−1) at 3.00 eV. That study's energy at a charge of 0 isn't plain r²SCAN's, whose self-interaction tends to spread a carrier. The trapped hole's energy is taken from its orbital, as calculated in the same structure without that carrier.", "At a charge of −1, it has 6 F at 2.15 Å, where Sn had 6 F at 1.97 Å. At a charge of 0, with one unpaired electron and 96% of the atoms' spin on two F, it has 6 F at 2.08 to 2.29 Å, where Sn had 6 F at 1.97 Å.", "With self-interaction taken out, the study in r²SCAN traps a hole 3.00 eV from the valence-band top, at a charge of 0. Methods can differ by half an eV or more on such a carrier, even on one structure.", "HSE06 often makes so wide a gap too narrow, by a few tenths of an eV or, in the widest, by over 2 eV, so levels may lie further from one edge or both than is given, and one just inside the true gap may be missed."]}, "run_times": {"this_property": ["Our DFT code, r²SCAN single point (36 atoms, 24 k-points): 19 s on 4 vCPUs (Intel Xeon).", "Our DFT code, HSE06 single point (36 atoms, 12 k-points): 1.7 min on 16 vCPUs (Intel Xeon).", "Our DFT code, r²SCAN single point with band energies (36 atoms, 48 k-points, bands at 4 k-points): 18 s on 16 vCPUs (Intel Xeon).", "Our DFT code, r²SCAN DFPT Γ-point phonons, permittivity and Born charges with their ground state (36 atoms, 24 k-points, further k-points of its own for the field's response): 2.0 min on 16 vCPUs (AMD EPYC).", "pydefect, finite-size charge corrections, 17 runs: 2 to 3 s each on 4 vCPUs, summing to 45 s.", "Its runs, timed or not, include those on the perfect crystal, and the semilocal search for the defect's structures."]}}